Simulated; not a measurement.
{"formula": "Co2Sn3Se3", "space_group": "R-3", "property": "elastic stiffness", "method": {"name": "r²SCAN, from the stresses under strains of about 1% with the atoms relaxed, at 0 K", "program": "dft", "known_error": "In our tests of r²SCAN on semiconductors and insulators without moments, the bulk modulus was typically 6% from the measured one (167 crystals), and the shear modulus 4%, mostly too high (57)."}, "notes": ["The constants are the independent ones, in Voigt's notation, with x along a and y in the plane of a and b.", "The first three moduli are a polycrystal's, as Hill's means of Reuss's and Voigt's bounds, and they give the sound speeds and the Debye temperature. The hydrostatic bulk modulus is a single crystal's, in the limit of zero pressure. The minimum conductivity is Cahill's estimate of what vibrations alone would carry in the same solid fully disordered, at high temperature, and isn't the crystal's.", "An elastically stable crystal can still have unstable vibrations.", "The values leave out spin–orbit coupling."], "values": {"bulk_modulus_GPa": 90.6, "shear_modulus_GPa": 61.4, "young_modulus_GPa": 150, "poisson_ratio": 0.22, "elastically_stable": true, "elastic_constants_GPa": {"C11": 168, "C12": 45.2, "C13": 56.3, "C33": 165, "C44": 68.6, "C14": 12.1, "C15": -1.0}, "density_g_per_cm3": 7.11, "hydrostatic_bulk_modulus_GPa": 90.6, "bulk_modulus_bounds_GPa": [90.6, 90.6], "shear_modulus_bounds_GPa": [60.2, 62.5], "universal_anisotropy_index": 0.19, "bulk_over_shear_modulus": 1.48, "young_moduli_along_x_y_z_GPa": [141, 141, 135], "linear_compressibilities_along_x_y_z_per_TPa": [3.78, 3.78, 3.48], "longitudinal_sound_speed_km_per_s": 4.93, "transverse_sound_speed_km_per_s": 2.94, "mean_sound_speed_km_per_s": 3.25, "debye_temperature_K": 352, "minimum_lattice_thermal_conductivity_W_per_m_K": 0.8}, "structure": {"cell": {"a": 12.355, "c": 15.078}, "sites": [["Co", "6c", 0, 0, 0.243], ["Co", "18f", 0.0005, 0.4973, 0.7583], ["Sn", "18f", 0.0044, 0.838, 0.3396], ["Sn", "18f", 0.057, 0.2705, 0.9429], ["Se", "18f", 0.0116, 0.8372, 0.834], ["Se", "18f", 0.0553, 0.4496, 0.1043]], "relaxed_in": "r²SCAN", "starting_structure": "a calculated one from the Materials Project"}, "ground_state": {"method": "r²SCAN", "program": "dft", "energy_above_hull_meV_per_atom": 0, "magnetic_order": "none"}, "notes_on_the_results": {"notes": ["The remaining notes are on the crystal's structure and ground state.", "At its size, the gap in r²SCAN is typically 20 to 40% too narrow, by our tests, and can be under half the real one."]}, "run_times": {"this_property": ["r²SCAN relaxation in a fixed cell for the elastic constants, 4 runs (32 atoms, 81 k-points, 4 steps): 1.7 to 2.1 min each on 16 vCPUs (AMD EPYC), summing to 7.6 min."]}}